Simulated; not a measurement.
{"formula": "KEuCuH4", "space_group": "P2_1/m", "property": "relaxed structure and formation energy", "method": {"name": "r²SCAN", "program": "dft", "known_error": "On compounds other than oxides and halides in our tests, it missed measured formation enthalpies by 0.06 eV per atom and volumes by 1.6% on average. Its competing phases and elements may have used any of our builds. Put on one zero, their energies agreed within 0.13 meV per atom in nine of ten, but about one magnetic run in fifty ended in another state."}, "notes": ["A learned potential took the relaxation's first steps, and DFT finished it. No distortion of lower symmetry was looked for, except any that an order of spins or orbitals brings, so the crystal may be unstable against one.", "The hull is built from a list of measured and predicted phases of these elements, in the same method. Most of those were relaxed by a learned potential and then loosely by DFT, which in a few left the potential's cell as it was.", "In our tests the cohesive energies of 22 transition metals missed by 0.4 eV per atom on average, and a compound carries its elements' errors in proportion.", "The formation energy leaves out zero-point energy, which matters with so much hydrogen.", "A label such as H1 counts that element's sites, in the structure's order.", "The formation energy is relative to bcc K, distorted bcc Eu (antiferromagnetic in r²SCAN), fcc Cu and H₂ molecules.", "Our list of phases has no other structure of this formula, so none was compared.", "r²SCAN can make the volume of a compound of divalent Eu 5% too small.", "r²SCAN can choose the wrong magnetic order, or give one to a crystal that really has none."], "caution": "Some of these results are doubtful; see the notes after them.", "values": {"formation_energy_eV_per_atom": -0.414, "energy_above_hull_meV_per_atom": 0, "cohesive_energy_eV_per_atom": 2.74, "band_gap_eV": 0.58, "gap_is_direct": true, "least_direct_gap_eV": 0.58, "density_g_per_cm3": 3.95, "volume_Å3_per_atom": 15.53, "magnetic_order": "ferromagnetic", "kind_of_order_is_decided_in_this_method": false, "net_moment_μB_per_formula_unit": 7.0, "dimensions_of_bonding": 3, "is_polar": false, "nearest_neighbours_Å": {"Cu–H": 1.6, "Eu–H": 2.47, "K–H": 2.81}, "neighbours": {"K": "8 H at 2.81 to 3.10 Å and 1 Cu at 3.09 Å", "Eu": "9 H at 2.47 to 2.82 Å, 4 Cu (1 at 2.92, 1 at 3.04 and 2 at 3.14 Å) and 2 Eu at 3.61 Å", "Cu": "4 H (1 at 1.60, 2 at 1.63 and 1 at 1.65 Å), 4 Eu (1 at 2.92, 1 at 3.04 and 2 at 3.14 Å) and 1 K at 3.09 Å [CuH₄ tetrahedron, angles 101 to 117°]", "H1": "1 Cu at 1.65 Å, 4 Eu (1 at 2.59, 2 at 2.74 and 1 at 2.82 Å) and 1 K at 2.81 Å", "H2": "1 Cu at 1.60 Å, 1 Eu at 2.48 Å and 3 K (2 at 2.92 and 1 at 2.98 Å)", "H3": "1 Cu at 1.63 Å, 2 Eu at 2.47 and 2.57 Å and 2 K at 2.90 and 3.10 Å"}, "shortest_distances_of_other_pairs_Å": {"K–Eu": 3.97}, "lowest_mixture_of_other_formulas": [{"formula": "KCuH2", "space_group": "C2/m", "share_of_atoms": 0.571, "formation_energy_eV_per_atom": -0.199, "structure_is_by_analogy": true}, {"formula": "EuH2", "space_group": "Pnma", "share_of_atoms": 0.429, "formation_energy_eV_per_atom": -0.683, "structure_is_from": "the Materials Project"}], "energy_above_that_mixture_meV_per_atom": -7}, "structure": {"cell": {"a": 5.363, "b": 5.408, "c": 7.543, "beta": 96.5}, "sites": [["K", "2e", 0.2378, 0.25, 0.4], ["Eu", "2e", 0.7189, 0.25, 0.9812], ["Cu", "2e", 0.204, 0.25, 0.8069], ["H", "2e", 0.2044, 0.25, 0.0258], ["H", "2e", 0.9265, 0.25, 0.703], ["H", "4f", 0.3863, 0.0169, 0.7719]], "relaxed_in": "r²SCAN", "before_relaxation": {"source": "a guess, made by putting other elements into another crystal's structure, and relaxing or resizing it with learned potentials", "space_group": "P2_1/m", "cell": {"a": 5.381, "b": 5.411, "c": 7.595, "beta": 96.62}, "sites": [["K", "2e", 0.242, 0.25, 0.4023], ["Eu", "2e", 0.72, 0.25, 0.9826], ["Cu", "2e", 0.2005, 0.25, 0.8091], ["H", "2e", 0.2023, 0.25, 0.0273], ["H", "2e", 0.9276, 0.25, 0.7002], ["H", "4f", 0.3943, 0.0225, 0.7782]]}}, "notes_on_the_results": {"notes": ["Through its 9 H, Eu shares faces with 2 Eu and 1 Cu, edges with 2 Eu and 3 Cu, and corners with 4 Eu. Through its 4 H, Cu shares a face with 1 Eu, and edges with 3 Eu. That count leaves out K.", "The relaxed crystal is itself among the listed phases, one built by analogy with a form of KCaCuH₄.", "The magnetic order is undecided, since the lowest states are too close to rank with confidence.", "The gap depends on the order: in r²SCAN and on the same k-points, another state, with opposed spins and no net moment, has a gap that is 0.09 eV wider.", "The band gap is direct, at a point near k = (0.34, 0.36, −0.01). Both edges of the gap belong to the majority spin. The valence bands are as high at a point near k = (0.32, 0.35, 0.19), to within 0.01 eV. r²SCAN puts europium's filled 4f states too high, so the real gap may be much wider than r²SCAN's. Here k is in the reciprocal axes of the conventional cell."]}, "run_times": {"relaxation_and_ground_state": ["The learned potential PET-OMat, first guess at the structure, which DFT may not use (14 atoms): 10 s on 4 vCPUs (AMD EPYC).", "r²SCAN single point, 4 runs (14 atoms, spin-polarised): from 17 s to 45 s (both of those: 90 k-points, light settings) on 4 vCPUs (Intel Xeon), summing to 2.0 min.", "r²SCAN single point, 19 runs (spin-polarised): from 6 s (14 atoms, 96 k-points, light settings) to 30 s (28 atoms, 45 k-points, light settings) on 16 vCPUs, summing to 4.8 min.", "r²SCAN relaxation (14 atoms, 90 k-points, spin-polarised, 6 steps): 9 s on 16 vCPUs (AMD EPYC).", "r²SCAN single point with band energies, 3 runs (14 atoms, 200 k-points, spin-polarised): from 12 s (bands at 186 k-points) to 28 s (bands at 34 k-points) on 16 vCPUs, summing to 56 s.", "Together these used 1.7 vCPU-hours."]}}